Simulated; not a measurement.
{"series": "The resistance of grain boundaries in Nb (bcc): the misorientation of the (310) twin, on other planes through [001]", "what_changes": "the plane's inclination to (310). A member keeps its usual name, which may be another description of the same boundary.", "about": "These values are gathered from the members' own records, and the series may have further members that aren't given here. A pair of members is compared in the methods that have both. The methods disagree on it if two put it in opposite orders, each by more than any stated margin, and it's otherwise too close to tell if one is within that margin. Signs are counted likewise. A percentage is null where the mean size is within the margin. Agreement between methods doesn't show that they're right.", "quantities": [{"quantity": "the specific resistance at 300 K, in fΩ m²", "methods_and_checks": ["Landauer transmission from plane-wave DFT, in r²SCAN, PBEsol and LAK (the meta-GGA of Lebeda, Aschebrock and Kümmel), across one flat, ordered boundary that r²SCAN relaxed from potentials' proposals. The resistance leaves out the perfect crystals' ballistic one. This method missed its lab check. As a share of what measured polycrystals show for each boundary crossed, which is itself uncertain by up to twofold, the median resistance of clean coincidence boundaries was about 90% in Al, 20% in Cu and 20% in Ni. Against less certain measurements it was about 50% in Au and 80% in Mo. Aluminium's coherent twin resisted 9 times as much as in its one measurement, in each of two programs. Earlier studies by this method missed too, as real boundaries in bulk metals resisted more than the calculated ones."], "members": [{"member": "Σ5 (310)[001] symmetric tilt boundary, at 0.0°", "r²SCAN": 0.532, "PBEsol": 0.512, "LAK": 0.557}, {"member": "Σ5 (430)/(100)[001] asymmetric tilt boundary, at 18.4°", "note": "The bicrystal in which it was searched was distorted even in its grains' middles, so thicker grains may have another form.", "r²SCAN": 0.62, "PBEsol": 0.595, "LAK": 0.648}, {"member": "Σ5 (110)/(7-10)[001] asymmetric tilt boundary, at 26.6°", "note": "The bicrystal in which it was searched was distorted even in its grains' middles, so thicker grains may have another form.", "r²SCAN": 0.637, "PBEsol": 0.612, "LAK": 0.667}, {"member": "Σ5 (210)[001] symmetric tilt boundary, at 45.0°", "r²SCAN": 0.52, "PBEsol": 0.502, "LAK": 0.54}], "agreement": {"margin": 0.02, "all methods": {"on_each_member's_sign": {"agree": 4, "disagree": 0}, "on_each_pair's_order": {"agree": 4, "disagree": 0, "too_close_to_tell": 2}}, "PBEsol against r²SCAN": {"on_each_member's_sign": {"agree": 4, "disagree": 0}, "on_each_pair's_order": {"agree": 4, "disagree": 0, "too_close_to_tell": 2}, "mean_difference": -0.022, "mean_absolute_difference_as_percent_of_the_mean_size": 3.8, "mean_absolute_difference_in_changes_between_members_as_percent_of_their_mean_size": 5.9}, "LAK against r²SCAN": {"on_each_member's_sign": {"agree": 4, "disagree": 0}, "on_each_pair's_order": {"agree": 4, "disagree": 0, "too_close_to_tell": 2}, "mean_difference": 0.0258, "mean_absolute_difference_as_percent_of_the_mean_size": 4.5, "mean_absolute_difference_in_changes_between_members_as_percent_of_their_mean_size": 7.5}}}]}